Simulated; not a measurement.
{"material": "amorphous SiO₂/largely crystalline HfO₂ with an oxide layer of 75% Ti and 25% Tb", "family": "dipole layers between amorphous silica and largely crystalline hafnia", "design": {"dopant": "Tb", "codopant": "Ti", "share": 75}, "added_cations_1e14_per_cm2": {"Tb": 1.81, "Ti": 5.44}, "method": "Learned potentials made this structure. NEP89 quenched the two films, and PET-MAD relaxed them, and then, with every mass set to 25 u, melted the middle of the stack at 5000 K, held it at 3200 K for 4.5 ps, cooled it to 1400 K in 9 ps and then to 100 K, and relaxed it. r²SCAN in our DFT code at 500 eV (PAW, Γ point, dipole correction) then relaxed it for up to 12 steps, towards 0.12 eV/Å. Atoms tagged 0 stayed where the potentials put them, and those tagged 2 moved as one body. The undoped stacks' and crystalline oxides' values were calculated beforehand in our DFT code, with the same PAW files. A threshold shift is the vacuum step of a blank, which is the same stack with a layer of HfO₂, less this stack's. The learned potential is poor for open 4f shells, so it melted Y in place of Tb, and only the DFT relaxation tells the two apart. There Tb is trivalent, with its 4f electrons held in the core, so their levels are left out of the gap.", "check_against_measurements": "This method missed its check: for six elements, differences between mean shifts were 0.32 V off, where 0.25 was allowed and predicting no change gives 0.44. That supports a large change's direction, and not its size. The other quantities are unchecked. No measured shift was compared for Tb. Measured with Ti alone, in other stacks: about +0.25 V for 1 nm of its oxide (Maeng et al., Applied Physics Letters 96, 082905, 2010).", "limits": "There is no silicon channel, gate metal or fixed charge, and the layer was put at the interface by hand. The potentials have no explicit long-range electrostatics. PET-MAD's energies favour large dipoles more than r²SCAN's do, so it probably exaggerates differences between layers. The slab's free faces can set its gap. The melt's height is fixed by an assumed volume for each oxide, which the added thickness mostly repeats.", "note": "This is one small glass. Its step scatters from glass to glass by 0.6 to 1.2 V, depending on the layer, so only the mean of many is a prediction. A state's shares are as our DFT code divides it among the atoms, and another division would give other shares.", "caution": "Some of these results are doubtful; see the notes after them.", "zero_of_the_shifts": "The blank only adds HfO₂ to HfO₂, which should shift nothing, yet its vacuum step lies 0.26 ± 0.05 V from that of the stack with no layer, for an unknown cause. So the zero of these shifts is unsure by about that much, and those from the blank were mostly more negative than the measured ones. This layer's mean shift is negative from the blank and positive from the stack with no layer, so the calculation doesn't show which way it moves a threshold.", "threshold_shift_of_all_cells_V": {"mean": -0.127, "standard_error": 0.06, "cells": 128, "mean_from_the_stack_with_no_layer": 0.138}, "r2SCAN": {"vacuum_step_hafnia_less_silica_eV": -1.045, "slab_gap_eV": 2.907, "highest_filled_state_shares": {"O": 0.96, "Si": 0.0, "Hf": 0.04, "Ti": 0.0, "Tb": 0.0}, "lowest_empty_state_shares": {"O": 0.21, "Si": 0.0, "Hf": 0.02, "Ti": 0.77, "Tb": 0.0}, "threshold_shift_V": -0.32, "largest_force_left_eV_per_angstrom": 0.067, "dopants": {"Tb": {"effective_coordination_number": 4.9, "oxygen_bond_angstrom": 2.303, "share_of_its_oxygens_on_Si": 0.18, "share_of_its_oxygens_on_Hf": 0.82}, "Ti": {"effective_coordination_number": 4.34, "oxygen_bond_angstrom": 1.866, "share_of_its_oxygens_on_Si": 0.38, "share_of_its_oxygens_on_Hf": 0.54}}, "Si_O_Si_bridges": 41, "oxygens_on_one_Si": 14, "O_O_bonds": 0}, "structure_from_the_learned_potentials": {"cell_angstrom": [10.5, 10.5, 29.0], "elements": "O O O O O Si Si O Si Si Si Si O O O O O O Si O O O Si O Si Si O Si Si O O O O O O Si O O O O Si O O O O Si Si Si O O O Si Si Si O O O O O O O Si O O O Si O O Si Si O O Hf O O O Hf Hf O O O O Hf O O Hf O O Hf O Hf O O O Hf O O O O O Hf Hf O O O O O O O Hf O O O O O O O Hf Hf Hf Hf O O O O O Hf O O Hf Hf O O Hf Hf O O Hf Hf O Hf Hf O O Ti Tb O O O Ti O O O Ti O Ti O O Ti O Tb O O Ti O O O", "tags": "00011101110100101100001110110011101000110001010010101100001001111000111112211211212111211122221112222112222221121112112221112222221211211211122111111111111111111111111", "positions_angstrom": [[0.65, 7.372, 8.662], [7.923, 1.244, 8.891], [8.606, 9.774, 5.878], [5.907, 4.429, 14.22], [3.935, 7.28, 10.306], [7.927, 6.827, 10.035], [7.054, 9.508, 6.32], [6.884, 7.11, 11.241], [7.942, 2.817, 9.194], [5.741, 3.812, 10.95], [3.577, 5.791, 7.253], [0.674, 8.941, 15.383], [9.646, 9.429, 8.185], [1.666, 3.479, 5.326], [8.926, 8.073, 10.142], [0.365, 2.667, 7.424], [9.347, 4.253, 12.826], [2.63, 7.691, 12.549], [6.63, 6.561, 7.056], [2.725, 1.775, 6.947], [2.504, 6.864, 6.654], [7.392, 6.573, 8.5], [1.156, 0.627, 13.341], [3.194, 9.671, 10.714], [5.775, 1.096, 11.61], [6.426, 0.661, 8.628], [5.666, 0.536, 10.074], [8.569, 4.3, 11.422], [10.016, 9.482, 6.617], [9.395, 3.806, 5.553], [8.943, 3.073, 10.43], [8.855, 5.578, 10.479], [5.025, 8.401, 12.501], [0.58, 0.2, 6.434], [5.028, 2.583, 11.768], [1.262, 1.297, 7.437], [8.175, 3.65, 7.866], [7.003, 2.709, 5.627], [6.409, 3.243, 9.604], [4.58, 4.838, 10.647], [0.353, 3.848, 6.277], [1.536, 0.612, 8.866], [5.041, 6.431, 7.344], [1.04, 9.585, 13.929], [3.737, 4.37, 6.507], [0.837, 6.13, 16.486], [5.783, 1.675, 5.936], [3.136, 2.977, 5.942], [6.985, 4.371, 11.794], [4.432, 2.27, 5.209], [1.598, 0.821, 11.758], [7.929, 3.869, 6.28], [3.354, 5.778, 10.185], [1.773, 10.428, 10.395], [6.676, 9.743, 7.893], [6.801, 7.912, 6.151], [5.627, 1.62, 7.57], [6.175, 0.134, 5.494], [7.681, 6.119, 16.742], [0.434, 5.36, 6.894], [0.163, 8.031, 6.201], [10.241, 8.523, 9.366], [0.614, 9.307, 10.454], [5.031, 0.296, 12.771], [10.466, 5.228, 15.464], [0.928, 6.899, 7.107], [2.892, 5.455, 8.684], [7.207, 5.324, 6.169], [3.714, 8.336, 11.519], [2.013, 6.185, 12.67], [2.095, 5.543, 11.164], [2.772, 5.183, 13.673], [8.517, 6.403, 18.798], [1.441, 0.201, 21.778], [10.185, 8.306, 23.788], [2.891, 6.897, 20.12], [4.79, 7.969, 19.234], [3.188, 1.618, 22.262], [10.094, 1.092, 13.348], [10.074, 1.482, 20.129], [6.69, 0.248, 23.733], [3.594, 9.634, 19.62], [10.186, 6.866, 22.265], [10.426, 6.447, 17.796], [6.622, 6.729, 20.048], [8.595, 2.73, 19.418], [4.937, 7.981, 21.975], [1.481, 9.908, 16.444], [1.319, 5.773, 19.443], [7.411, 9.425, 13.36], [4.938, 9.454, 23.363], [8.449, 5.452, 21.779], [3.188, 0.248, 23.734], [8.434, 7.978, 21.977], [3.177, 0.938, 16.172], [4.843, 0.821, 17.573], [4.545, 5.458, 16.203], [6.684, 8.307, 23.791], [4.937, 2.732, 21.971], [6.689, 5.497, 23.734], [4.938, 4.204, 23.362], [1.445, 2.364, 19.574], [3.326, 3.012, 16.345], [10.19, 5.497, 23.738], [3.188, 5.499, 23.736], [3.188, 8.308, 23.789], [8.449, 0.201, 21.779], [1.44, 5.451, 21.779], [10.19, 0.246, 23.736], [7.66, 8.122, 16.142], [10.4, 3.824, 19.228], [8.438, 2.729, 21.976], [3.244, 1.684, 20.243], [1.976, 1.147, 18.058], [1.404, 7.446, 15.635], [1.437, 7.979, 21.978], [6.714, 9.934, 15.888], [4.145, 7.536, 16.143], [3.186, 6.868, 22.264], [6.685, 6.868, 22.265], [1.438, 9.454, 23.364], [6.175, 9.543, 19.561], [4.648, 5.788, 18.704], [7.622, 4.497, 19.173], [4.942, 0.205, 21.778], [10.19, 3.057, 23.786], [8.438, 9.452, 23.364], [6.686, 3.058, 23.787], [1.441, 2.729, 21.974], [1.44, 4.203, 23.363], [1.856, 9.597, 18.507], [3.19, 3.057, 23.788], [0.124, 9.341, 19.217], [5.72, 4.736, 19.898], [6.687, 1.619, 22.263], [10.056, 6.597, 20.159], [8.124, 6.743, 13.986], [8.441, 4.203, 23.363], [4.979, 0.704, 19.593], [6.778, 1.79, 20.173], [6.63, 1.415, 16.517], [10.189, 1.616, 22.262], [4.939, 5.454, 21.777], [8.15, 1.351, 18.009], [9.636, 5.69, 13.896], [8.546, 9.969, 19.533], [7.357, 1.288, 11.96], [6.574, 3.423, 16.63], [7.744, 1.53, 14.785], [8.325, 0.683, 13.392], [0.449, 6.484, 13.021], [3.096, 8.086, 17.739], [4.88, 3.31, 18.758], [3.722, 4.289, 17.715], [3.884, 9.468, 15.297], [5.409, 9.941, 14.38], [2.472, 4.069, 19.247], [8.221, 8.26, 18.123], [6.352, 4.97, 15.818], [5.888, 7.735, 14.806], [3.965, 3.47, 14.178], [5.612, 7.924, 17.361], [9.579, 8.723, 15.624], [6.748, 7.751, 12.963], [2.218, 1.428, 14.322], [2.1, 5.52, 17.309], [4.972, 1.284, 15.096]]}, "structure_after_r2SCAN": {"cell_angstrom": [10.5, 10.5, 29.0], "elements": "O O O O O Si Si O Si Si Si Si O O O O O O Si O O O Si O Si Si O Si Si O O O O O O Si O O O O Si O O O O Si Si Si O O O Si Si Si O O O O O O O Si O O O Si O O Si Si O O Hf O O O Hf Hf O O O O Hf O O Hf O O Hf O Hf O O O Hf O O O O O Hf Hf O O O O O O O Hf O O O O O O O Hf Hf Hf Hf O O O O O Hf O O Hf Hf O O Hf Hf O O Hf Hf O Hf Hf O O Ti Tb O O O Ti O O O Ti O Ti O O Ti O Tb O O Ti O O O", "tags": "00011101110100101100001110110011101000110001010010101100001001111000111112211211212111211122221112222112222221121112112221112222221211211211122111111111111111111111111", "positions_angstrom": [[0.65, 7.372, 8.662], [7.923, 1.244, 8.891], [8.606, 9.774, 5.878], [5.566, 4.708, 13.982], [3.746, 7.415, 10.206], [7.878, 6.857, 10.033], [7.054, 9.508, 6.32], [6.774, 7.178, 11.163], [7.899, 2.829, 9.19], [5.672, 3.911, 10.896], [3.577, 5.791, 7.253], [0.297, 9.158, 15.158], [9.646, 9.429, 8.185], [1.666, 3.479, 5.326], [8.905, 8.075, 10.135], [0.365, 2.667, 7.424], [9.257, 4.3, 12.813], [2.462, 7.821, 12.461], [6.63, 6.561, 7.056], [2.725, 1.775, 6.947], [2.504, 6.864, 6.654], [7.392, 6.573, 8.5], [0.852, 0.813, 13.183], [3.092, 9.832, 10.717], [5.586, 1.207, 11.504], [6.426, 0.661, 8.628], [5.577, 0.559, 10.009], [8.496, 4.308, 11.405], [10.016, 9.482, 6.617], [9.395, 3.806, 5.553], [8.899, 3.09, 10.424], [8.787, 5.608, 10.505], [4.868, 8.531, 12.36], [0.58, 0.2, 6.434], [4.848, 2.692, 11.608], [1.262, 1.297, 7.437], [8.175, 3.65, 7.866], [7.003, 2.709, 5.627], [6.369, 3.309, 9.567], [4.583, 5.036, 10.658], [0.353, 3.848, 6.277], [1.536, 0.612, 8.866], [5.041, 6.431, 7.344], [0.711, 9.753, 13.7], [3.737, 4.37, 6.507], [0.447, 6.361, 16.302], [5.783, 1.675, 5.936], [3.136, 2.977, 5.942], [6.921, 4.378, 11.781], [4.432, 2.27, 5.209], [1.348, 0.985, 11.631], [7.929, 3.869, 6.28], [3.291, 5.869, 10.17], [1.654, 10.499, 10.381], [6.676, 9.743, 7.893], [6.801, 7.912, 6.151], [5.627, 1.62, 7.57], [6.175, 0.134, 5.494], [7.308, 6.324, 16.557], [0.434, 5.36, 6.894], [0.163, 8.031, 6.201], [10.224, 8.512, 9.364], [0.575, 9.307, 10.456], [4.789, 0.424, 12.626], [10.132, 5.389, 15.31], [0.928, 6.899, 7.107], [2.892, 5.455, 8.684], [7.207, 5.324, 6.169], [3.551, 8.452, 11.432], [1.775, 6.348, 12.569], [2.019, 5.611, 11.124], [2.422, 5.404, 13.685], [8.046, 6.612, 18.61], [0.911, 0.468, 21.534], [9.656, 8.573, 23.544], [2.389, 7.149, 19.88], [4.333, 8.206, 19.006], [2.659, 1.884, 22.018], [9.809, 1.312, 13.228], [9.563, 1.726, 19.896], [6.16, 0.514, 23.489], [3.123, 9.865, 19.389], [9.657, 7.133, 22.021], [10.015, 6.685, 17.591], [6.117, 6.976, 19.822], [8.089, 2.985, 19.215], [4.407, 8.247, 21.731], [1.115, 10.122, 16.201], [0.836, 6.003, 19.24], [7.171, 9.56, 13.295], [4.408, 9.72, 23.119], [7.919, 5.719, 21.535], [2.658, 0.515, 23.49], [7.905, 8.245, 21.733], [2.783, 1.129, 15.991], [4.41, 1.033, 17.36], [4.179, 5.609, 16.0], [6.154, 8.573, 23.547], [4.408, 2.999, 21.727], [6.159, 5.764, 23.49], [4.408, 4.47, 23.118], [0.94, 2.582, 19.312], [2.94, 3.199, 16.149], [9.661, 5.764, 23.494], [2.658, 5.765, 23.492], [2.659, 8.575, 23.545], [7.919, 0.467, 21.535], [0.91, 5.717, 21.535], [9.66, 0.513, 23.492], [7.31, 8.322, 15.966], [9.871, 4.078, 19.016], [7.908, 2.996, 21.732], [2.715, 1.913, 20.004], [1.515, 1.366, 17.817], [0.97, 7.656, 15.413], [0.907, 8.246, 21.734], [6.322, 10.115, 15.748], [3.756, 7.699, 15.939], [2.656, 7.135, 22.02], [6.156, 7.134, 22.021], [0.908, 9.72, 23.12], [5.696, 9.803, 19.328], [4.159, 6.004, 18.492], [7.103, 4.735, 18.94], [4.413, 0.472, 21.534], [9.66, 3.323, 23.542], [7.908, 9.719, 23.12], [6.156, 3.324, 23.543], [0.911, 2.996, 21.73], [0.91, 4.469, 23.119], [1.415, 9.799, 18.27], [2.66, 3.324, 23.544], [-0.313, 9.597, 18.972], [5.221, 4.964, 19.69], [6.157, 1.886, 22.019], [9.568, 6.855, 19.935], [7.904, 6.912, 13.859], [7.912, 4.469, 23.119], [4.478, 0.946, 19.378], [6.258, 2.066, 19.939], [6.224, 1.611, 16.331], [9.66, 1.883, 22.018], [4.409, 5.72, 21.533], [7.695, 1.565, 17.824], [9.41, 5.855, 13.722], [8.087, 10.228, 19.311], [7.152, 1.426, 11.881], [6.138, 3.615, 16.389], [7.426, 1.683, 14.675], [8.067, 0.808, 13.325], [0.194, 6.668, 12.79], [2.688, 8.298, 17.492], [4.386, 3.524, 18.571], [3.268, 4.51, 17.5], [3.535, 9.606, 15.074], [5.08, 10.1, 14.242], [1.952, 4.279, 18.994], [7.793, 8.472, 17.934], [5.987, 5.193, 15.609], [5.599, 7.847, 14.655], [3.643, 3.661, 14.043], [5.198, 8.107, 17.16], [9.206, 9.013, 15.423], [6.55, 7.875, 12.859], [1.901, 1.618, 14.149], [1.721, 5.771, 17.09], [4.61, 1.458, 14.9]]}, "notes_on_the_results": {"known_limit": "Where our DFT code holds a lanthanide's 4f shell in the core, it uses pslibrary's PAW files with an added f projector. That projector was set by agreement with VASP, so a repeat in VASP isn't wholly independent. "}, "run_times": ["melt and quench of 2 cells with the learned potential PET-MAD, 64 runs (167 atoms): 2,082 to 5,155 s each on 4 vCPUs (AMD EPYC, Intel Xeon).", "r²SCAN relaxation in our DFT code, 128 runs (167 atoms): 120 to 1,335 s each on 16 vCPUs (AMD EPYC, Intel Xeon).", "HSE06 single point in our DFT code, 4 runs (167 atoms): 457 to 1,070 s each on 16 vCPUs (AMD EPYC, Intel Xeon)."]}